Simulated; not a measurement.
{"material": "amorphous Si₆₉Y₂₆Al₅ oxynitride with 40% N", "family": "silicate glasses and oxynitrides", "design": {"base": "Si", "second": "Y", "second_percent": 26, "third": "Al", "third_percent": 5, "fourth": null, "fourth_percent": 0, "nitrogen": 40}, "nominal_atomic_percent": {"Al": 1.97, "N": 24.24, "O": 36.35, "Si": 27.19, "Y": 10.25}, "method": "One cell of this glass, which learned potentials quenched from the melt and DFT then relaxed. One cell's values scatter about the glass's. Springs kept the hot anions from pairing. So fast a quench leaves more disorder than a real glass has, and the composition may really crystallise or unmix. VASP then calculated the cells in r²SCAN+rVV10 at one k-point, without spin. A cell counts as relaxed if no force is over 0.15 eV/Å. A learned potential proposes how the ions follow a strain or a field, and directions in which it slides are pinned. That can leave one cell's modulus a fifth too high. The moduli are Voigt's averages, an upper bound. Neighbours are counted within 1.32 times the cation's usual distance to its three nearest anions, and their means are over the cations. The mean bond length averages each kind of bond's median. The formation energy is from the elements' crystals and molecules, whose runs had their own cutoff and k-meshes, with no correction. The electrons' responses are plain r²SCAN's. The spectrum is of independent electrons on a finer mesh, with the empty bands raised by HSE06's shift. Tauc's line is fitted where α is 30,000 to 200,000 per cm, and no gap is given where it ends well below the cells' lowest transitions. The index is at 633 nm, from ε∞ in a finite field, with that spectrum's dispersion.", "check_against_measurements": {"summary": "Against measurements on dense films and bulk glasses of oxides and oxynitrides, this method's mean error, and its root-mean-square error in a change, were: density 1% low and 5% (45 cases); Young's modulus 18% low and 21% (29 cases); index 1% high and 3% (34 cases); dielectric constant κ 3% low and 37% (76 cases); Tauc gap 13% low and 23% (31 cases, and 1 with no value). Over amorphous materials of all sorts, they were 1% high and 2% for 50 bond lengths, and 1% high and 13% for 53 coordination numbers. No formation energy or thermal conductivity was compared.", "properties": {"density": {"bar": "met", "least_change_taken_as_resolved": "12%"}, "Young's modulus": {"bar": "missed, with an error in a change of 21% (23% among films), against a bar of 11% and 64% for predicting no change", "least_change_taken_as_resolved": "26%"}, "refractive index": {"bar": "missed, with an error in a change of 4.1% among films, against a bar of 3.5% and 19% for predicting no change", "least_change_taken_as_resolved": "7%"}, "dielectric constant κ": {"bar": "missed, with an error in a change of 37% (45% among films), against a bar of 15% and 90% for predicting no change", "least_change_taken_as_resolved": "57%"}, "Tauc gap": {"bar": "missed, with an error in a change of 23%, against a bar of 9% and 39% for predicting no change", "least_change_taken_as_resolved": "26%"}, "mean bond length": {"bar": "missed, with an error in a change of 2.7% among films, against a bar of 2% and 22% for predicting no change", "least_change_taken_as_resolved": "4%"}, "mean coordination number": {"bar": "missed, with an error in a change of 13% (15% among films), against a bar of 10% and 69% for predicting no change", "least_change_taken_as_resolved": "17%"}}}, "atoms_in_the_cell": {"Al": 2, "N": 24, "O": 36, "Si": 27, "Y": 10}, "density_g_per_cm3": 3.653, "youngs_modulus_gpa": 158.509, "mean_coordination": 4.718, "mean_bond_length_angstrom": 1.959, "formation_energy_ev_per_atom": -2.435, "static_dielectric_constant": 10.435, "refractive_index": 1.898, "tauc_gap_ev": 4.798, "bulk_modulus_gpa": 128.891, "shear_modulus_gpa": 61.199, "electronic_dielectric_constant": 3.51, "hse06_gap_between_levels_at_gamma_ev": 4.299, "failures": [], "structure_from_the_learned_potential": {"cubic_cell_side_angstrom": 10.595, "positions_angstrom": {"Al": [[1.679, 0.093, 0.955], [5.917, 0.81, 7.223]], "N": [[1.966, 4.06, 9.299], [1.462, 4.202, 1.465], [9.877, 2.817, 2.726], [7.99, 4.798, 3.102], [8.975, 2.155, 7.696], [6.668, 10.072, 3.432], [5.528, 4.426, 1.637], [10.52, 1.097, 5.621], [10.463, 6.313, 6.817], [0.452, 9.173, 0.943], [0.091, 2.307, 10.592], [10.077, 6.748, 2.199], [4.783, 1.229, 4.728], [6.54, 2.353, 6.54], [2.289, 10.381, 6.205], [8.68, 7.995, 10.191], [1.283, 1.593, 8.074], [8.45, 10.519, 1.348], [4.694, 7.896, 1.964], [10.339, 9.018, 6.736], [4.465, 3.931, 6.101], [1.951, 6.639, 0.43], [4.171, 9.115, 4.605], [5.517, 10.438, 0.988]], "O": [[1.825, 7.415, 2.911], [6.324, 10.061, 6.158], [8.907, 8.804, 4.074], [5.085, 6.385, 7.104], [8.628, 2.852, 4.949], [0.182, 3.6, 6.713], [6.041, 3.656, 4.181], [9.417, 10.282, 9.451], [8.092, 5.645, 0.603], [3.038, 10.238, 2.077], [8.047, 4.676, 6.491], [1.432, 7.963, 8.693], [3.307, 9.067, 10.482], [1.154, 1.295, 2.223], [6.135, 8.172, 8.904], [6.652, 0.378, 8.726], [2.517, 1.235, 10.366], [2.079, 5.045, 5.768], [2.035, 7.759, 6.091], [2.978, 3.51, 3.723], [6.806, 2.79, 10.353], [4.137, 1.149, 7.724], [10.443, 5.571, 10.088], [3.776, 6.952, 9.113], [0.779, 9.76, 4.209], [4.112, 8.843, 7.353], [8.401, 5.828, 8.686], [2.458, 2.314, 5.858], [4.263, 6.275, 4.138], [4.443, 3.275, 9.904], [5.757, 5.361, 9.718], [6.919, 2.005, 2.362], [7.533, 7.46, 2.244], [10.297, 4.997, 4.551], [7.852, 7.248, 6.553], [6.298, 7.669, 4.323]], "Si": [[5.54, 10.319, 4.729], [3.013, 3.781, 5.3], [6.623, 3.637, 2.649], [0.865, 7.535, 1.578], [1.486, 2.396, 9.608], [8.087, 2.955, 6.521], [3.194, 8.954, 6.025], [7.456, 8.544, 3.514], [2.539, 7.728, 9.868], [10.526, 2.023, 7.043], [4.712, 7.748, 3.65], [5.403, 2.688, 5.352], [0.756, 7.788, 7.227], [8.712, 6.054, 7.14], [9.395, 9.44, 0.278], [9.07, 6.359, 10.048], [8.558, 6.118, 2.12], [2.62, 1.21, 7.092], [9.274, 3.865, 3.826], [4.896, 7.632, 8.066], [0.488, 4.943, 6.002], [4.221, 9.392, 1.327], [1.301, 4.999, 10.566], [0.56, 10.181, 5.819], [5.747, 3.993, 0.011], [6.871, 0.348, 1.918], [0.501, 2.801, 1.588]], "Y": [[3.225, 5.311, 2.365], [6.134, 5.675, 5.393], [9.688, 0.65, 3.434], [8.621, 1.693, 9.874], [6.323, 7.171, 0.291], [3.98, 4.69, 8.322], [0.112, 7.576, 4.31], [2.613, 0.885, 3.946], [8.056, 9.185, 8.033], [4.87, 1.179, 9.921]]}}, "structure_relaxed_by_dft": {"cubic_cell_side_angstrom": 10.591, "positions_angstrom": {"Al": [[1.673, 0.09, 0.962], [5.913, 0.806, 7.229]], "N": [[1.976, 4.06, 9.299], [1.46, 4.206, 1.46], [9.876, 2.823, 2.729], [7.985, 4.805, 3.103], [8.97, 2.16, 7.702], [6.672, 10.061, 3.434], [5.513, 4.405, 1.641], [10.519, 1.107, 5.625], [10.458, 6.313, 6.833], [0.463, 9.168, 0.936], [0.094, 2.309, 10.589], [10.083, 6.738, 2.194], [4.778, 1.223, 4.728], [6.53, 2.353, 6.546], [2.288, 10.384, 6.195], [8.692, 7.994, 10.182], [1.282, 1.592, 8.076], [8.452, 10.508, 1.343], [4.688, 7.883, 1.967], [10.338, 9.017, 6.731], [4.465, 3.928, 6.091], [1.956, 6.638, 0.429], [4.172, 9.105, 4.604], [5.518, 10.425, 0.989]], "O": [[1.833, 7.418, 2.917], [6.333, 10.06, 6.157], [8.901, 8.77, 4.09], [5.082, 6.38, 7.091], [8.619, 2.843, 4.942], [0.182, 3.604, 6.729], [6.044, 3.65, 4.181], [9.419, 10.281, 9.446], [8.088, 5.643, 0.601], [3.036, 10.236, 2.081], [8.043, 4.671, 6.482], [1.439, 7.975, 8.691], [3.315, 9.061, 10.479], [1.147, 1.302, 2.218], [6.135, 8.17, 8.895], [6.649, 0.376, 8.735], [2.515, 1.229, 10.37], [2.072, 5.053, 5.76], [2.033, 7.756, 6.085], [2.969, 3.507, 3.717], [6.824, 2.803, 10.365], [4.133, 1.143, 7.723], [10.442, 5.574, 10.063], [3.777, 6.946, 9.104], [0.765, 9.767, 4.202], [4.107, 8.845, 7.349], [8.386, 5.83, 8.677], [2.461, 2.326, 5.866], [4.261, 6.257, 4.137], [4.451, 3.263, 9.889], [5.754, 5.362, 9.717], [6.931, 1.993, 2.371], [7.531, 7.467, 2.235], [10.278, 4.997, 4.567], [7.845, 7.247, 6.533], [6.293, 7.654, 4.319]], "Si": [[5.539, 10.31, 4.728], [3.009, 3.787, 5.296], [6.624, 3.629, 2.647], [0.871, 7.533, 1.577], [1.487, 2.395, 9.608], [8.078, 2.947, 6.52], [3.191, 8.955, 6.016], [7.45, 8.533, 3.517], [2.545, 7.726, 9.864], [10.518, 2.026, 7.051], [4.703, 7.736, 3.654], [5.401, 2.682, 5.348], [0.756, 7.791, 7.229], [8.704, 6.052, 7.132], [9.404, 9.433, 0.277], [9.064, 6.357, 10.038], [8.559, 6.123, 2.116], [2.615, 1.211, 7.091], [9.265, 3.871, 3.827], [4.894, 7.629, 8.055], [0.484, 4.946, 6.017], [4.218, 9.384, 1.334], [1.3, 5.002, 10.555], [0.556, 10.183, 5.816], [5.748, 3.991, 0.011], [6.873, 0.336, 1.916], [0.502, 2.807, 1.588]], "Y": [[3.231, 5.306, 2.355], [6.135, 5.669, 5.384], [9.658, 0.673, 3.453], [8.62, 1.691, 9.876], [6.311, 7.179, 0.283], [3.98, 4.68, 8.308], [0.124, 7.577, 4.313], [2.609, 0.91, 3.938], [8.059, 9.195, 8.021], [4.856, 1.164, 9.922]]}}, "run_times": ["melt and quench on the learned potential PET-MAD-S 1.6 (with VASP's single points, to correct its pressure), 6 runs (99 to 104 atoms): 3,087 to 15,024 s each on 4 vCPUs (AMD EPYC, Intel Xeon).", "r²SCAN+rVV10 relaxation in VASP, 6 runs (99 to 104 atoms): 225 to 2,079 s each on 16 vCPUs (AMD EPYC, Intel Xeon).", "r²SCAN response to a field in VASP, 4 runs (99 atoms): 651 to 1,772 s each on 16 vCPUs (AMD EPYC).", "r²SCAN+rVV10 force constants in VASP, 4 runs (99 atoms): 480 to 721 s each on 16 vCPUs (AMD EPYC).", "r²SCAN+rVV10 elastic constants in VASP, 6 runs (99 to 104 atoms): 712 to 1,009 s each on 16 vCPUs (AMD EPYC).", "HSE06 levels in VASP, 4 runs (99 atoms): 113 to 203 s each on 16 vCPUs (AMD EPYC, Intel Xeon).", "r²SCAN optical spectrum in VASP, 4 runs (99 atoms): 406 to 826 s each on 16 vCPUs (AMD EPYC, Intel Xeon)."]}